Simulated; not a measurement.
{"formula": "Ta2Pd3Se8", "space_group": "Pbam", "property": "band gap", "method": {"name": "HSE06, without phonons or spin–orbit coupling, but for the values that name the coupling", "program": "dft", "known_error": "In our tests on nine compounds of Pd, Pt or Ir without moments, none an oxide, fluoride or chloride, HSE06 missed the measured gap by 0.3 eV on average, either way."}, "notes": ["HSE06's band edges were sought on its k-mesh, at points where the ground state's bands lie at or near their edges, and where its own levels pointed to a narrower gap. So a place that symmetry doesn't fix is usually taken from those bands, and is only rough.", "The change that spin–orbit coupling makes to the gap is from HSE06 made self-consistent with it.", "Coordinates of k are in the reciprocal axes of the conventional cell."], "structure": {"cell": {"a": 11.053, "b": 15.456, "c": 3.583}, "sites": [["Pd", "2a", 0, 0, 0], ["Pd", "4g", 0.1406, 0.2782, 0], ["Ta", "4h", 0.2007, 0.8769, 0.5], ["Se", "4g", 0.0322, 0.8434, 0], ["Se", "4g", 0.2223, 0.9996, 0], ["Se", "4h", 0.0679, 0.3759, 0.5], ["Se", "4h", 0.2334, 0.7134, 0.5]], "relaxed_in": "r²SCAN", "starting_structure": "a calculated one from the Materials Project"}, "values": {"band_gap_eV": 1.24, "gap_type": "indirect", "valence_top_at": "near k = (0, 0.39, 0)", "conduction_bottom_at": "Γ", "least_direct_gap_eV": 1.3, "least_direct_gap_at": "Γ", "band_gap_with_spin_orbit_eV": 1.23, "least_direct_gap_with_spin_orbit_eV": 1.28}, "ground_state": {"method": "r²SCAN", "program": "dft", "energy_above_hull_meV_per_atom": 0, "band_gap_eV": 0.8, "band_gap_with_spin_orbit_eV": 0.78, "magnetic_order": "none"}, "notes_on_the_results": {"notes": ["At their nearest, the two edges' k-points lie 0.16 Å⁻¹ apart."]}, "run_times": {"this_property": ["HSE06 single point with band energies (26 atoms, 24 k-points, bands at 9 k-points): 63 s on 32 vCPUs (AMD EPYC).", "HSE06 single point with band energies (26 atoms, 10 k-points, bands at 2 k-points): 40 s on 16 vCPUs (AMD EPYC).", "HSE06 single point (26 atoms, 24 k-points): 4.9 min on 32 vCPUs (AMD EPYC).", "HSE06+SOC single point with band energies (26 atoms, 10 k-points, bands at 2 k-points): 18 min on 8 vCPUs (AMD EPYC).", "Together these used 5.8 vCPU-hours."]}}